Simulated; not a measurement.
{"material": "Hf0.5Zr0.5O2 with Ce on 37.5% of the cation sites, stress-free", "series": ["Hf0.5Zr0.5O2 with n Ce on cation sites, in a cell of 32 formula units, stress-free: the number n changes", "Fluorite oxides with 12 Ce on cation sites, in a cell of 32 formula units, stress-free: the host changes", "Hf0.5Zr0.5O2 with 12 X on cation sites, in a cell of 32 formula units, stress-free: the element X changes"], "method": "Plane-wave PAW DFT in our DFT code, with static nuclei, in a neutral periodic cell of 32 formula units, Ce12Hf10Zr10O64. Structures were searched with the learned potential PET-MAD, which also proposed the steps, and relaxed on r²SCAN+rVV10's forces at the k-point (¼, ¼, ¼). Values in r²SCAN, PBEsol and LDA are each relaxed again in that functional, on its own lattice, and HSE06's are single points on the r²SCAN+rVV10 structures. Energies, gaps and charges are taken on four k-points that include Γ, after a search for lower electronic states, which also tries spin in the main method, and in the others if the gap is narrow. A gap is between the last filled and the first empty level there, a defect's included. The smooth cutoff is centred at 570 eV, or 510 eV in HSE06. The cell's edges are free and its angles held, but for the monoclinic phase's own. The polar phase's long axis is a, its polar and spacer layers alternate along b, and its polar axis is c. Space groups are those of the pure oxides. Each phase was tested for a plateau by relaxing its atoms further, towards 0.001 eV/Å, and then its cell if they moved, and any fall of over 0.5 meV per formula unit was kept. The cations are in one fixed quasi-random arrangement. Coordinations are Hoppe's effective ones, with their weighted bond lengths. The search for the tetragonal phase leans against forms in which Hf and Zr lose their eighth bond, and of two searches for a sevenfold phase, one that keeps it whole is preferred to one that half collapses. Two cells' levels are lined up by the mean electrostatic potential at their O atoms. There is no vibrational, surface or interface energy.", "known_errors": ["The checks against measurements give mean differences, for r²SCAN+rVV10 unless another method is named. Our marks were set beforehand. A value's is in brackets, and changes between compositions or stresses have to be within 50% of their size, with 80% going the right way.", "The polar phase's lattice constants, against measured ones of HfO2 with Ce, Y or Zr and of ZrO2: 0.6% off on 16 values (mark 1%). This met our marks.", "The HSE06 gap, against a film of Hf0.5Zr0.5O2: 6% too high on 1 value (mark 10%). This met our marks.", "The tetragonal phase's energy over the monoclinic's at 0 K, against the heats of that change in hot HfO2 and ZrO2: 28% too high on 2 values (mark 30%); the change is 98% off. This missed our marks.", "Whether the dopants with which one lab found a high remanent polarisation (Y, La, Sr, Ba, Nd, Sm and Er) favour polar over monoclinic HfO2, at 6.25%, more than those with a low one (Al, Ga, In, Mg, Co and Ni): 42 of 42 pairs go the right way. This met our marks. The order within either group wasn't tested.", "Which way HfO2's phases move with more Y, Sr, Ba, Mg or Ce, against experiment: 5 of 6 go the right way. This met our marks. The wrong one is Mg's.", "Other dopants weren't checked, nor the effects of vacancies or strain.", "VASP's r²SCAN+rVV10 differs by 6% on 23 energies (of 36 meV per formula unit on average).", "In undoped crystals, on 33 energies (of 47 meV per formula unit on average), the differences from the RPA are 6% for r²SCAN+rVV10, 33% for r²SCAN, 13% for PBEsol, 35% for LDA and 50% for HSE06.", "A doped cell's stress-free phases are searched twice, the second time harder. So a lower form may remain.", "Another quasi-random arrangement of the dopants changed 84 energies between phases by 24% on average, and 28 meV per formula unit at most."], "doubts": ["Some of these results are doubtful; see the notes after them."], "energy_over_the_antipolar_phase_meV_per_formula_unit": {"tetragonal (P4₂/nmc)": {"r²SCAN+rVV10": -23.7, "r²SCAN": -20.8, "PBEsol": -29.1, "HSE06": -19.6, "methods_agree_on_the_sign": "yes among these, but there is no value in LDA"}}, "lowest_of_these": {"r²SCAN+rVV10": "tetragonal", "r²SCAN": "tetragonal", "PBEsol": "tetragonal", "HSE06": "tetragonal"}, "r²SCAN+rVV10_over_the_polar_phase_in_two_other_quasi_random_arrangements_searched_once_meV_per_formula_unit": ["no polar phase was found", "no polar phase was found"], "phases": {"polar orthorhombic (Pca2₁)": {"search": "PET-MAD relaxed 51 starts, of which 50 kept this phase, and r²SCAN+rVV10 refined 2.", "not_found": "In r²SCAN+rVV10 it relaxed to a structure nearer to the tetragonal phase. It ended 0.22 Å rms from the pure tetragonal phase, with 0 atoms over 0.7 Å from its sites, and 12% of the way to the antipolar phase. That end lies at -20.9 meV per formula unit from the antipolar phase."}, "monoclinic (P2₁/c)": {"search": "PET-MAD relaxed 27 starts, of which 0 kept this phase, and r²SCAN+rVV10 refined 2.", "not_found": "In r²SCAN+rVV10 it relaxed to a structure nearer to the tetragonal phase. It ended 0.18 Å rms from the pure tetragonal phase, with 0 atoms over 0.7 Å from its sites, and 12% of the way to the antipolar phase. That end lies at -23.8 meV per formula unit from the antipolar phase."}, "antipolar orthorhombic (Pbca)": {"search": "PET-MAD relaxed 51 starts, of which 51 kept this phase, and r²SCAN+rVV10 refined 2.", "r²SCAN+rVV10": {"a_b_c_A": [5.333, 5.213, 5.223], "volume_per_cation_site_A3": 36.3, "by_element": {"Ce": {"coordination": 7.0, "bond_A": 2.29, "bader_charge_e": 2.41}, "Hf": {"coordination": 6.8, "bond_A": 2.15, "bader_charge_e": 2.73}, "Zr": {"coordination": 6.7, "bond_A": 2.159, "bader_charge_e": 2.69}, "O": {"coordination": 3.4, "bond_A": 2.193, "bader_charge_e": -1.3}}}, "r²SCAN": {"a_b_c_A": [5.346, 5.225, 5.237]}, "PBEsol": {"a_b_c_A": [5.307, 5.208, 5.215]}, "gap_eV": {"r²SCAN+rVV10": 2.19, "r²SCAN": 2.15, "PBEsol": 1.92, "HSE06": 3.7}}, "tetragonal (P4₂/nmc)": {"search": "PET-MAD relaxed 99 starts, of which 99 kept this phase, and r²SCAN+rVV10 refined 12.", "r²SCAN+rVV10": {"a_b_c_A": [5.283, 5.206, 5.213], "volume_per_cation_site_A3": 35.84, "by_element": {"Ce": {"coordination": 7.6, "bond_A": 2.311, "bader_charge_e": 2.41}, "Hf": {"coordination": 6.7, "bond_A": 2.154, "bader_charge_e": 2.73}, "Zr": {"coordination": 6.7, "bond_A": 2.172, "bader_charge_e": 2.69}, "O": {"coordination": 3.5, "bond_A": 2.212, "bader_charge_e": -1.3}}, "rms_shift_from_the_pure_phase_A": 0.18, "share_of_Hf_and_Zr_with_eight_bonds_of_those_that_vacancies_allow": 0.75}, "r²SCAN": {"a_b_c_A": [5.326, 5.218, 5.24]}, "PBEsol": {"a_b_c_A": [5.253, 5.195, 5.199]}, "LDA": {"a_b_c_A": [5.175, 5.157, 5.174]}, "gap_eV": {"r²SCAN+rVV10": 2.33, "r²SCAN": 2.23, "PBEsol": 2.07, "LDA": 2.06, "HSE06": 3.78}}, "non-polar orthorhombic (Pbcn)": {"search": "PET-MAD relaxed 27 starts, of which 0 kept this phase, and r²SCAN+rVV10 refined 2.", "not_found": "In r²SCAN+rVV10 it relaxed to a structure nearer to the tetragonal phase. It ended 0.22 Å rms from the pure tetragonal phase, with 0 atoms over 0.7 Å from its sites, and 12% of the way to the antipolar phase. That end lies at -20.9 meV per formula unit from the antipolar phase."}}, "r²SCAN+rVV10_structure_of_the_polar_start's_end": {"cell_A": [[10.622, 0.0, 0.0], [0.0, 10.415, 0.0], [0.0, 0.0, 10.435]], "fractional_positions": {"Ce": "0.9935 0.9963 0.0220; 0.0155 0.0008 0.5287; 0.0009 0.2610 0.2793; 0.2498 0.5059 0.2620; 0.4992 0.2366 0.2663; 0.4891 0.4997 0.5222; 0.4976 0.7606 0.7738; 0.7481 0.2459 0.0214; 0.7481 0.4995 0.2716; 0.7514 0.4923 0.7668; 0.7435 0.7500 0.0176; 0.7478 0.7518 0.5109", "Hf": "0.0087 0.2607 0.7649; 0.0152 0.5154 0.5104; 0.9931 0.7467 0.2620; 0.2624 0.2426 0.5126; 0.2678 0.7661 0.5285; 0.4962 0.2561 0.7781; 0.4966 0.4978 0.0171; 0.4994 0.7530 0.2705; 0.7652 0.9928 0.7585; 0.7407 0.2503 0.5258", "Zr": "0.0026 0.5038 0.0126; 0.9994 0.7394 0.7634; 0.2422 0.0041 0.2645; 0.2386 0.9994 0.7889; 0.2440 0.2493 0.0143; 0.2432 0.5061 0.7652; 0.2591 0.7549 0.0292; 0.5048 0.0037 0.0180; 0.5016 0.0096 0.5284; 0.7650 0.0086 0.2849", "O": "0.1440 0.1317 0.1425; 0.1255 0.1334 0.3949; 0.1635 0.1388 0.6493; 0.1019 0.1255 0.8902; 0.1127 0.3838 0.1378; 0.1398 0.3826 0.4125; 0.0868 0.3995 0.6582; 0.1529 0.3720 0.8918; 0.1362 0.6365 0.1230; 0.1034 0.6315 0.3754; 0.1453 0.6335 0.6229; 0.1004 0.6124 0.8721; 0.1012 0.8839 0.1709; 0.1703 0.8862 0.4135; 0.1186 0.8735 0.6686; 0.1449 0.8712 0.9125; 0.3814 0.1070 0.1338; 0.3616 0.1096 0.3938; 0.4163 0.1562 0.6249; 0.3454 0.1469 0.8760; 0.3627 0.3677 0.1189; 0.3806 0.3647 0.3850; 0.3326 0.3868 0.6315; 0.4005 0.3997 0.8701; 0.3975 0.6205 0.1442; 0.3533 0.6337 0.3990; 0.3798 0.6379 0.6525; 0.3467 0.6344 0.9030; 0.3420 0.8558 0.1785; 0.4246 0.8596 0.4235; 0.3577 0.9006 0.6543; 0.3810 0.8935 0.9115; 0.6380 0.1035 0.1537; 0.6193 0.1112 0.4068; 0.6621 0.1245 0.6562; 0.5863 0.1388 0.9047; 0.6056 0.3741 0.1409; 0.6373 0.3612 0.4003; 0.6004 0.3657 0.6461; 0.6346 0.3770 0.8973; 0.6342 0.6193 0.1442; 0.6036 0.6230 0.3898; 0.6331 0.6259 0.6442; 0.6012 0.6243 0.8989; 0.5766 0.8561 0.1190; 0.6561 0.8622 0.3530; 0.6175 0.8849 0.6315; 0.6408 0.8932 0.8818; 0.8847 0.1254 0.1624; 0.8589 0.1310 0.4153; 0.9161 0.1075 0.6767; 0.8394 0.1028 0.9062; 0.8679 0.3802 0.1454; 0.8878 0.3860 0.4151; 0.8489 0.3401 0.6589; 0.9070 0.3642 0.8996; 0.8982 0.6271 0.1407; 0.8700 0.6326 0.3902; 0.8985 0.6153 0.6420; 0.8642 0.6145 0.8962; 0.8493 0.8775 0.1485; 0.9060 0.8823 0.3843; 0.8664 0.8687 0.6427; 0.8938 0.8614 0.8821"}}, "notes_on_the_results": {"doubts": ["In LDA, the antipolar phase relaxed to a structure nearer to the tetragonal phase. It ended 0.15 Å rms from the pure tetragonal phase, with 0 atoms over 0.7 Å from its sites, and 11% of the way to the polar phase.", "Of the Hf and Zr that could have eight bonds in the tetragonal cell, fewer keep them in r²SCAN (35%) than in r²SCAN+rVV10 (75%). So that cell has distorted there, and part of the difference between the functionals is one of structure."]}, "run_times": ["one phase's search with PET-MAD, and its r²SCAN+rVV10 relaxations in our DFT code, 20 runs (96 atoms): 213 to 2,194 s each on 4 vCPUs (AMD EPYC).", "tighter r²SCAN+rVV10 relaxations of the phases in our DFT code, 6 runs (96 atoms): 78 to 565 s each on 8 vCPUs (AMD EPYC, Intel Xeon).", "r²SCAN+rVV10 single points in our DFT code, with a search for lower electronic states and Bader charges (96 atoms): 973 s on 8 vCPUs (AMD EPYC).", "the phases, bands and saddle relaxed again in r²SCAN, in our DFT code, with steps from PET-MAD (96 atoms): 659 s on 8 vCPUs (Intel Xeon).", "tighter r²SCAN relaxations of the phases in our DFT code (96 atoms): 111 s on 8 vCPUs (AMD EPYC).", "r²SCAN single points in our DFT code, with a search for lower electronic states (96 atoms): 316 s on 16 vCPUs (Intel Xeon).", "the phases, bands and saddle relaxed again in PBEsol, in our DFT code, with steps from PET-MAD (96 atoms): 383 s on 8 vCPUs (Intel Xeon).", "tighter PBEsol relaxations of the phases in our DFT code (96 atoms): 459 s on 8 vCPUs (Intel Xeon).", "PBEsol single points in our DFT code, with a search for lower electronic states (96 atoms): 174 s on 16 vCPUs (Intel Xeon Platinum 8259CL).", "the phases, bands and saddle relaxed again in LDA, in our DFT code, with steps from PET-MAD (96 atoms): 1,054 s on 8 vCPUs (Intel Xeon).", "tighter LDA relaxations of the phases in our DFT code (96 atoms): 173 s on 8 vCPUs (Intel Xeon).", "LDA single points in our DFT code, with a search for lower electronic states (96 atoms): 84 s on 16 vCPUs (Intel Xeon Platinum 8259CL).", "HSE06 single points in our DFT code, with a search for lower electronic states (96 atoms): 2,295 s on 16 vCPUs (Intel Xeon)."]}